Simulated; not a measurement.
{"formula": "MgCrV3S8", "space_group": "R3m", "property": "relaxed structure and formation energy", "method": {"name": "r²SCAN", "program": "dft", "known_error": "On magnetic metals in our tests, it missed measured formation enthalpies by 0.08 eV per atom and volumes by 2% on average. Its competing phases and elements may have used one too. Put on one zero, their energies agreed within 0.13 meV per atom in nine of ten, but about one magnetic run in fifty ended in another state."}, "notes": ["A learned potential took the relaxation's first steps, and DFT finished it. No distortion of lower symmetry was looked for, except any that an order of spins or orbitals brings, so the crystal may be unstable against one.", "The hull is built from a list of measured and predicted phases of these elements, in the same method. Most of those were relaxed by a learned potential and then loosely by DFT, which in a few left the potential's cell as it was.", "In our tests the cohesive energies of 22 transition metals missed by 0.4 eV per atom on average, and a compound carries its elements' errors in proportion.", "The states at the Fermi level are averaged over about 0.1 eV.", "A label such as S1 counts that element's sites, in the structure's order.", "Our list of phases has no other structure of this formula, so none was compared.", "The relaxed crystal is itself among the listed phases, one from the Materials Project.", "Without a U, r²SCAN can turn an insulating sulfide or selenide with moments into a metal, as r²SCAN did GaV₄S₈ in our tests, though most such metals had no gap in HSE06 either.", "r²SCAN can give a metal moments that are too large, or that the real one lacks, and can choose the wrong order."], "caution": "Some of these results are doubtful; see the notes after them.", "structure": {"cell": {"a": 6.945, "c": 17.455}, "sites": [["Mg", "3a", 0, 0, 0], ["Cr", "3a", 0, 0, 0.3707], ["V", "9b", 0.1861, 0.8139, 0.1995], ["S", "3a", 0, 0, 0.1355], ["S", "3a", 0, 0, 0.6194], ["S", "9b", 0.1621, 0.8379, 0.454], ["S", "9b", 0.1826, 0.8174, 0.9466]], "relaxed_in": "r²SCAN", "before_relaxation": {"source": "a calculated one from the Materials Project", "space_group": "R3m", "cell": {"a": 6.961, "c": 17.46}, "sites": [["Mg", "3a", 0, 0, 0], ["Cr", "3a", 0, 0, 0.3758], ["V", "9b", 0.1868, 0.8132, 0.2011], ["S", "3a", 0, 0, 0.1371], ["S", "3a", 0, 0, 0.6223], ["S", "9b", 0.163, 0.837, 0.4556], ["S", "9b", 0.1851, 0.8149, 0.9488]]}}, "values": {"formation_energy_eV_per_atom": -1.149, "energy_above_hull_meV_per_atom": 39, "cohesive_energy_eV_per_atom": 4.45, "band_gap_eV": 0.0, "states_at_fermi_level_per_eV_per_atom": 0.45, "unenhanced_sommerfeld_coefficient_mJ_per_K2_per_mol_of_atoms": 1.07, "density_g_per_cm3": 3.32, "volume_Å3_per_atom": 18.7, "magnetic_order": "ferromagnetic", "kind_of_order_is_decided_in_this_method": false, "net_moment_μB_per_formula_unit": 7.0, "dimensions_of_bonding": 3, "is_polar": true, "nearest_neighbours_Å": {"V–S": 2.32, "Mg–S": 2.37, "Cr–S": 2.41}, "neighbours": {"Mg": "4 S (1 at 2.37 and 3 at 2.39 Å) [MgS₄ tetrahedron, angles 106 to 113°]", "Cr": "6 S (3 at 2.41 and 3 at 2.43 Å) [CrS₆ octahedron, angles 81 to 95°]", "V": "6 S at 2.32 to 2.50 Å and 2 V at 3.07 Å [VS₆ octahedron, angles 77 to 97°]", "S1": "1 Mg at 2.37 Å and 3 V at 2.50 Å", "S2": "3 V at 2.33 Å", "S3": "2 V at 2.32 Å and 1 Cr at 2.43 Å", "S4": "1 Mg at 2.39 Å, 1 Cr at 2.41 Å and 2 V at 2.49 Å"}, "shortest_distances_of_other_pairs_Å": {"Cr–V": 3.34}, "lowest_mixture_of_other_formulas": [{"formula": "V5S8", "space_group": "C2/m", "share_of_atoms": 0.542, "formation_energy_eV_per_atom": -1.2, "structure_is_from": "the Materials Project"}, {"formula": "MgCr2S4", "space_group": "Fd-3m", "share_of_atoms": 0.269, "formation_energy_eV_per_atom": -1.248, "structure_is_from": "the Materials Project"}, {"formula": "VS4", "space_group": "C2/c", "share_of_atoms": 0.112, "formation_energy_eV_per_atom": -0.657, "structure_is_from": "the Materials Project"}, {"formula": "MgS", "space_group": "Fm-3m", "share_of_atoms": 0.077, "formation_energy_eV_per_atom": -1.677, "structure_is_from": "the Materials Project"}], "energy_above_that_mixture_meV_per_atom": 39}, "notes_on_the_results": {"notes": ["Through its 4 S, Mg shares corners with 3 Cr and 9 V. Through its 6 S, Cr shares edges with 6 V, and corners with 3 Mg. Through its 6 S, V shares edges with 2 Cr and 4 V, and corners with 3 Mg.", "The formation energy is relative to hcp Mg, antiferromagnetic bcc Cr, bcc V and orthorhombic S₈.", "The magnetic order is undecided, since the lowest states are too close to rank with confidence."]}, "run_times": {"relaxation_and_ground_state": ["The learned potential PET-OMat, first guess at the structure, which DFT may not use (13 atoms): 8 s on 4 vCPUs (Intel Xeon).", "r²SCAN single point, 2 runs (13 atoms): 18 s (50 k-points, spin-polarised) and 18 s (6×6×6 k-mesh, light settings) on 4 vCPUs (AMD EPYC).", "r²SCAN single point, 14 runs (spin-polarised): from 12 s (13 atoms, 6×6×6 k-mesh, light settings) to 2.0 min (26 atoms, 256 k-points) on 16 vCPUs (AMD EPYC), summing to 7.0 min.", "r²SCAN relaxation, 3 runs (spin-polarised, 7 steps): from 23 s (13 atoms, 6×6×6 k-mesh) to 51 s (26 atoms, 81 k-points) on 16 vCPUs (AMD EPYC), summing to 1.9 min.", "r²SCAN single point with band energies, 2 runs (13 atoms, 8×8×8 k-mesh, spin-polarised): 23 s (bands at 3 k-points) and 48 s (bands at 111 k-points) on 16 vCPUs (AMD EPYC).", "Together these used 2.7 vCPU-hours."]}}